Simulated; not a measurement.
{"formula": "C7H5CuN3O2", "space_group": "Pnma", "property": "magnetic ordering temperature, exchange couplings and magnons", "method": {"name": "r²SCAN+rVV10 fit to collinear orders' energies, with a classical Monte Carlo", "program": "The DFT code and UppASD 6.0.2", "known_error": "Our tests had too few crystals with such spins to give its error."}, "notes": ["These values belong to the calculated collinear order, which may well not be the real one, and another order would have others.", "The couplings are from the energies of collinear orders, with the relaxed crystal held. 12 runs were made, in cells of up to 144 atoms. The k-meshes have 8 to 18 points.", "This fit gave KCuF₃ five times its measured temperature, so with spins on Cu its temperatures may be far too high.", "The Curie–Weiss temperature is much rougher than an ordering temperature, and can have the wrong sign where couplings compete.", "A coupling's neighbours are the number of such pairs that an atom of its first site has, on average.", "With the same couplings, quantum spins S would have mean-field and Curie–Weiss temperatures (S + 1)/S times as large as these classical ones.", "The remaining notes are on the crystal's structure and ground state.", "r²SCAN makes azides too stable beside N₂. So an azide can seem stable though the real one would release energy by giving off N₂.", "Without a U, the gap in r²SCAN+rVV10 of a compound with moments on an open d shell can be several times too narrow.", "r²SCAN+rVV10 can choose the wrong magnetic order, or give one to a crystal that really has none."], "caution": "Some of these results are doubtful; see the notes after them.", "structure": {"cell": {"a": 6.586, "b": 7.018, "c": 16.054}, "sites": [["Cu", "4a", 0, 0, 0], ["C", "4c", 0.0288, 0.25, 0.3944], ["C", "4c", 0.3249, 0.25, 0.0651], ["C", "4c", 0.4022, 0.25, 0.3129], ["C", "8d", 0.1222, 0.0779, 0.3736], ["C", "8d", 0.1917, 0.5781, 0.8328], ["O", "8d", 0.2471, 0.0889, 0.0505], ["N", "4c", 0.2544, 0.25, 0.6759], ["N", "4c", 0.3447, 0.25, 0.6152], ["N", "4c", 0.4465, 0.25, 0.5523], ["H", "4c", 0.5474, 0.25, 0.2813], ["H", "8d", 0.0467, 0.5547, 0.3884], ["H", "8d", 0.1229, 0.055, 0.8137]], "relaxed_in": "r²SCAN+rVV10", "starting_structure": "a measured one from the Crystallography Open Database"}, "values": {"curie_temperature_K": null, "mean_field_temperature_K": 66, "curie_weiss_temperature_K": 66, "model_keeps_the_order": true, "magnon_bandwidth_meV": 68, "mean_spins_with_what_they_induce_μB": {"Cu": 1.0}, "chief_couplings": [{"pair": "Cu–Cu", "distance_Å": 3.51, "neighbours": 2, "J_meV": 8.5}, {"pair": "Cu–Cu", "distance_Å": 7.02, "neighbours": 2, "J_meV": -0.02}, {"pair": "Cu–Cu", "distance_Å": 7.46, "neighbours": 4, "J_meV": 0.0}]}, "ground_state": {"method": "r²SCAN+rVV10", "program": "dft", "energy_above_hull_meV_per_atom": 318, "magnetic_order": "ferromagnetic", "kind_of_order_is_decided_in_this_method": false}, "notes_on_the_results": {"notes": ["They are fitted to E = −Σ J e·e over pairs of unit vectors, so a positive J favours parallel spins. There are 5 couplings, out to 8.7 Å, which take in those of longer bonds. Of the couplings, 2 are too small to tell from none, and taken as none. The fit misses the energies by 0.00 meV per spin, where those energies span 17 meV per spin.", "All of one atom's couplings add up to: Cu +17.0 meV.", "In the model this order is stable against every small turn, so no spiral, canting or other order lies lower.", "In a classical Monte Carlo (UppASD) it orders at 2.7 K, against 66 K in mean field. Its couplings of over a twentieth of the strongest join the spins only into chains. The Monte Carlo's figure then rests on what little holds the order together, and on the shape of the sample that was simulated, so it isn't given as a value. Whether and where the real crystal orders would also depend on quantum fluctuations and on the anisotropy, which is left out.", "The magnons are from linear spin-wave theory without anisotropy, and some spins twist almost freely, at least in one direction, so no stiffness is given for the long waves.", "The remaining notes are on the crystal's structure and ground state.", "Its volume ends 8% smaller than in the measured structure from which it began. The calculation leaves out thermal and zero-point expansion.", "The magnetic order is undecided, since the lowest states are too close to rank with confidence."]}, "run_times": {"this_property": ["r²SCAN+rVV10 single point, 12 runs (spin-polarised): from 17 s (72 atoms, 18 k-points) to 53 s (144 atoms, 8 k-points) on 16 vCPUs (AMD EPYC), summing to 6.9 min.", "UppASD, classical Heisenberg Monte Carlo temperature scan with the model's ground state and spin waves (4 spins and 16 couplings per cell, supercells of some thousands of spins): 24 s on 16 vCPUs (AMD EPYC).", "Together these used 1.9 vCPU-hours."]}}